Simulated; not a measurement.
{"material": "amorphous SiO₂/largely crystalline HfO₂ with an oxide layer of 50% Mg and 50% W", "family": "dipole layers between amorphous silica and largely crystalline hafnia", "design": {"dopant": "Mg", "codopant": "W", "share": 50}, "added_cations_1e14_per_cm2": {"Mg": 3.63, "W": 3.63}, "method": "Learned potentials made this structure. NEP89 quenched the two films, and PET-MAD relaxed them, and then, with every mass set to 25 u, melted the middle of the stack at 5000 K, held it at 3200 K for 4.5 ps, cooled it to 1400 K in 9 ps and then to 100 K, and relaxed it. r²SCAN at 500 eV (PAW, Γ point, dipole correction) then relaxed it for up to 12 steps, towards 0.12 eV/Å. Atoms tagged 0 stayed where the potentials put them, and those tagged 2 moved as one body. The undoped stacks' and crystalline oxides' values were calculated beforehand in the DFT code, with the same PAW files. A threshold shift is the vacuum step of a blank, which is the same stack with a layer of HfO₂, less this stack's.", "check_against_measurements": "This method missed its check: for six elements, differences between mean shifts were 0.32 V off, where 0.25 was allowed and predicting no change gives 0.44. That supports a large change's direction, and not its size. The other quantities are unchecked. No measured shift was compared for W.", "limits": "There is no silicon channel, gate metal or fixed charge, and the layer was put at the interface by hand. The potentials have no explicit long-range electrostatics. PET-MAD's energies favour large dipoles more than r²SCAN's do, so it probably exaggerates differences between layers. The slab's free faces can set its gap. The melt's height is fixed by an assumed volume for each oxide, which the added thickness mostly repeats.", "note": "This is one small glass. Its step scatters from glass to glass by 0.6 to 1.2 V, depending on the layer, so only the mean of many is a prediction. A state's shares are as the DFT code divides it among the atoms, and another division would give other shares.", "zero_of_the_shifts": "The blank only adds HfO₂ to HfO₂, which should shift nothing, yet its vacuum step lies 0.26 ± 0.05 V from that of the stack with no layer, for an unknown cause. So the zero of these shifts is unsure by about that much, and those from the blank were mostly more negative than the measured ones. This layer's mean shift is negative from the blank and positive from the stack with no layer, so the calculation doesn't show which way it moves a threshold.", "threshold_shift_of_all_cells_V": {"mean": -0.218, "standard_error": 0.084, "cells": 128, "mean_from_the_stack_with_no_layer": 0.047}, "r2SCAN": {"vacuum_step_hafnia_less_silica_eV": -0.352, "slab_gap_eV": 2.385, "highest_filled_state_shares": {"O": 0.96, "Si": 0.0, "Hf": 0.04, "W": 0.0, "Mg": 0.0}, "lowest_empty_state_shares": {"O": 0.38, "Si": 0.0, "Hf": 0.04, "W": 0.57, "Mg": 0.01}, "threshold_shift_V": -0.599, "largest_force_left_eV_per_angstrom": 0.103, "dopants": {"Mg": {"effective_coordination_number": 4.39, "oxygen_bond_angstrom": 2.028, "share_of_its_oxygens_on_Si": 0.41, "share_of_its_oxygens_on_Hf": 0.29}, "W": {"effective_coordination_number": 4.29, "oxygen_bond_angstrom": 1.82, "share_of_its_oxygens_on_Si": 0.17, "share_of_its_oxygens_on_Hf": 0.5}}, "Si_O_Si_bridges": 42, "oxygens_on_one_Si": 11, "O_O_bonds": 0}, "structure_from_the_learned_potentials": {"cell_angstrom": [10.5, 10.5, 29.0], "elements": "O O O O Si O O Si O O O Si O O Si O O Si O O O O O O O O O O Si O Si O Si O O Si O Si O O O O Si O Si O O Si O O Si Si Si O O Si O O O O O Si Si O Si Si O Si Si Si O O O O O O O O O O Hf Hf Hf Hf Hf O Hf O O Hf Hf O O O O O O O O Hf O O O Hf Hf O Hf O O Hf Hf O Hf O O Hf O O O O O O Hf O O Hf Hf Hf O O Hf Hf Hf O Hf O O O O O O O O O W W Mg O W O O O O Mg O O O O O O O Mg Mg O O O O W", "tags": "010000101011000010001100101101100111011101101010101010001111111000110110212121212221211122121222221122121221111222212111122112112111222211111221111111111111111111111111", "positions_angstrom": [[1.927, 1.31, 7.44], [9.496, 0.789, 12.98], [3.949, 4.829, 5.669], [0.362, 1.265, 5.319], [1.901, 1.433, 5.807], [4.692, 8.739, 5.185], [8.721, 8.203, 12.19], [2.369, 4.428, 5.799], [5.154, 2.537, 12.286], [0.579, 6.617, 7.242], [0.965, 8.343, 11.844], [7.241, 8.537, 12.745], [9.398, 4.539, 7.02], [5.057, 4.369, 7.869], [8.849, 8.543, 5.864], [2.846, 0.21, 5.292], [2.012, 9.421, 13.89], [0.757, 1.27, 8.556], [10.086, 7.746, 5.143], [2.122, 8.178, 5.664], [1.124, 2.138, 12.444], [9.948, 9.336, 14.716], [7.41, 8.107, 5.232], [7.438, 3.297, 8.245], [5.346, 2.351, 9.585], [5.612, 6.641, 6.478], [4.432, 8.407, 9.693], [3.686, 8.364, 12.18], [5.364, 5.053, 6.438], [10.172, 6.108, 11.758], [4.633, 1.836, 10.937], [6.166, 9.104, 7.303], [8.04, 3.655, 6.768], [3.107, 2.222, 10.635], [10.423, 5.091, 9.308], [10.059, 7.682, 11.412], [9.86, 1.13, 7.752], [1.009, 9.692, 15.135], [7.217, 0.977, 11.272], [1.613, 4.337, 11.106], [2.357, 2.89, 5.245], [0.472, 10.003, 8.909], [8.893, 10.47, 14.294], [6.804, 4.389, 5.957], [1.688, 2.711, 11.053], [1.598, 4.3, 7.254], [4.422, 0.222, 11.348], [5.981, 8.136, 5.995], [8.347, 9.824, 9.448], [1.528, 5.65, 5.044], [7.065, 10.357, 10.202], [9.491, 1.085, 6.164], [6.062, 3.737, 9.074], [8.904, 10.156, 5.713], [3.611, 9.394, 7.491], [0.962, 7.053, 5.725], [6.312, 7.554, 13.518], [9.647, 3.641, 11.395], [9.875, 7.819, 9.827], [0.736, 2.21, 9.813], [6.341, 4.614, 10.388], [9.612, 9.026, 8.775], [4.625, 9.134, 11.139], [8.875, 8.168, 7.438], [4.966, 9.235, 8.382], [0.256, 5.11, 7.758], [6.362, 9.016, 11.342], [0.108, 4.868, 10.864], [3.306, 9.262, 5.891], [2.211, 8.176, 12.879], [5.785, 10.401, 9.22], [8.444, 2.309, 5.944], [2.542, 6.578, 23.894], [0.546, 5.702, 18.039], [2.538, 1.329, 23.897], [5.043, 3.136, 19.492], [6.04, 9.018, 23.953], [8.102, 10.254, 17.669], [4.287, 1.369, 21.943], [3.529, 7.035, 15.779], [9.541, 5.207, 22.422], [4.29, 2.622, 23.527], [0.791, 7.871, 23.524], [0.921, 6.411, 19.801], [7.789, 7.871, 23.524], [4.531, 9.784, 15.31], [0.71, 9.739, 19.705], [9.696, 5.315, 20.347], [7.789, 1.371, 21.942], [0.79, 2.621, 23.525], [8.894, 1.522, 17.301], [2.541, 9.019, 23.956], [2.49, 0.11, 20.288], [0.792, 4.093, 22.136], [0.786, 1.37, 21.941], [2.541, 3.77, 23.954], [9.539, 6.575, 23.895], [7.788, 6.621, 21.94], [2.718, 2.566, 18.67], [3.09, 8.33, 17.477], [6.038, 6.578, 23.894], [9.54, 3.767, 23.948], [3.922, 6.526, 18.467], [2.543, 10.457, 22.428], [9.84, 4.791, 16.862], [6.04, 1.329, 23.897], [6.04, 5.208, 22.424], [2.742, 4.185, 14.156], [8.524, 5.373, 15.307], [5.834, 6.938, 18.194], [4.144, 1.162, 19.575], [7.79, 9.344, 22.137], [6.04, 10.458, 22.427], [9.541, 9.015, 23.948], [6.041, 3.769, 23.951], [7.612, 10.231, 19.517], [4.288, 6.619, 21.938], [9.932, 7.93, 19.77], [3.235, 1.962, 15.77], [0.65, 5.618, 15.475], [7.072, 8.188, 19.313], [4.29, 4.092, 22.137], [4.29, 7.87, 23.524], [0.03, 2.9, 17.146], [6.467, 5.485, 19.961], [7.791, 2.622, 23.525], [6.863, 3.764, 18.848], [8.311, 6.683, 19.905], [4.29, 9.342, 22.138], [2.465, 5.12, 20.183], [1.701, 1.529, 17.298], [3.593, 4.46, 18.659], [9.542, 10.457, 22.425], [0.794, 9.344, 22.138], [2.541, 5.207, 22.424], [7.79, 4.094, 22.136], [5.788, 0.155, 20.214], [7.768, 3.428, 16.82], [0.234, 0.471, 18.151], [7.901, 2.025, 19.016], [8.175, 5.578, 18.078], [9.541, 1.325, 23.897], [0.789, 6.618, 21.94], [8.582, 1.101, 15.359], [2.404, 5.585, 15.183], [4.697, 0.897, 16.056], [1.872, 2.381, 14.255], [1.454, 8.813, 16.381], [9.542, 2.631, 12.937], [10.323, 3.299, 14.332], [9.427, 10.4, 20.347], [5.372, 1.196, 17.696], [7.462, 9.908, 13.683], [5.222, 7.918, 15.099], [6.399, 6.724, 16.206], [7.809, 3.001, 13.153], [5.627, 4.681, 17.447], [2.83, 4.684, 16.762], [3.091, 0.04, 17.749], [1.889, 8.147, 19.127], [2.208, 6.748, 13.597], [6.533, 1.366, 13.084], [6.242, 4.16, 12.258], [1.058, 0.811, 15.39], [5.059, 8.604, 17.536], [6.033, 4.608, 14.38], [5.86, 1.602, 14.96], [6.88, 4.959, 15.86]]}, "structure_after_r2SCAN": {"cell_angstrom": [10.5, 10.5, 29.0], "elements": "O O O O Si O O Si O O O Si O O Si O O Si O O O O O O O O O O Si O Si O Si O O Si O Si O O O O Si O Si O O Si O O Si Si Si O O Si O O O O O Si Si O Si Si O Si Si Si O O O O O O O O O O Hf Hf Hf Hf Hf O Hf O O Hf Hf O O O O O O O O Hf O O O Hf Hf O Hf O O Hf Hf O Hf O O Hf O O O O O O Hf O O Hf Hf Hf O O Hf Hf Hf O Hf O O O O O O O O O W W Mg O W O O O O Mg O O O O O O O Mg Mg O O O O W", "tags": "010000101011000010001100101101100111011101101010101010001111111000110110212121212221211122121222221122121221111222212111122112112111222211111221111111111111111111111111", "positions_angstrom": [[1.927, 1.31, 7.44], [9.579, 0.758, 12.909], [3.949, 4.829, 5.669], [0.362, 1.265, 5.319], [1.901, 1.433, 5.807], [4.692, 8.739, 5.185], [8.74, 8.238, 12.165], [2.369, 4.428, 5.799], [5.199, 2.507, 12.284], [0.579, 6.617, 7.242], [0.982, 8.305, 11.806], [7.269, 8.569, 12.737], [9.398, 4.539, 7.02], [5.057, 4.369, 7.869], [8.849, 8.543, 5.864], [2.846, 0.21, 5.292], [2.033, 9.441, 13.814], [0.757, 1.27, 8.556], [10.086, 7.746, 5.143], [2.122, 8.178, 5.664], [1.174, 2.155, 12.433], [10.007, 9.341, 14.7], [7.41, 8.107, 5.232], [7.438, 3.297, 8.245], [5.374, 2.339, 9.567], [5.612, 6.641, 6.478], [4.477, 8.377, 9.678], [3.704, 8.36, 12.14], [5.364, 5.053, 6.438], [10.117, 6.1, 11.743], [4.662, 1.84, 10.928], [6.166, 9.104, 7.303], [8.04, 3.655, 6.768], [3.157, 2.301, 10.639], [10.425, 5.083, 9.305], [10.061, 7.676, 11.393], [9.86, 1.13, 7.752], [1.078, 9.696, 15.098], [7.233, 0.989, 11.262], [1.612, 4.366, 11.102], [2.357, 2.89, 5.245], [0.472, 10.011, 8.91], [8.975, 10.476, 14.243], [6.804, 4.389, 5.957], [1.723, 2.744, 11.046], [1.598, 4.3, 7.254], [4.398, 0.224, 11.29], [5.981, 8.136, 5.995], [8.346, 9.831, 9.439], [1.528, 5.65, 5.044], [7.066, 10.366, 10.198], [9.491, 1.085, 6.164], [6.066, 3.74, 9.071], [8.904, 10.156, 5.713], [3.611, 9.394, 7.491], [0.962, 7.053, 5.725], [6.343, 7.595, 13.521], [9.671, 3.616, 11.392], [9.879, 7.817, 9.809], [0.784, 2.21, 9.807], [6.332, 4.618, 10.378], [9.609, 9.032, 8.777], [4.641, 9.137, 11.116], [8.875, 8.168, 7.438], [4.966, 9.235, 8.382], [0.256, 5.11, 7.758], [6.374, 9.051, 11.341], [0.097, 4.864, 10.867], [3.306, 9.262, 5.891], [2.233, 8.171, 12.84], [5.788, 10.402, 9.209], [8.444, 2.309, 5.944], [2.617, 6.582, 23.819], [0.566, 5.746, 17.966], [2.613, 1.333, 23.822], [5.161, 3.165, 19.48], [6.115, 9.022, 23.878], [8.22, 10.268, 17.581], [4.362, 1.372, 21.868], [3.607, 7.029, 15.722], [9.615, 5.211, 22.348], [4.365, 2.626, 23.452], [0.866, 7.874, 23.45], [0.993, 6.423, 19.728], [7.864, 7.875, 23.449], [4.51, 9.818, 15.235], [0.785, 9.739, 19.66], [9.76, 5.334, 20.27], [7.864, 1.375, 21.867], [0.865, 2.624, 23.45], [9.004, 1.528, 17.239], [2.616, 9.023, 23.881], [2.578, 0.123, 20.207], [0.866, 4.096, 22.062], [0.861, 1.374, 21.866], [2.615, 3.774, 23.879], [9.614, 6.579, 23.82], [7.862, 6.624, 21.865], [2.84, 2.587, 18.632], [3.176, 8.354, 17.409], [6.113, 6.581, 23.82], [9.615, 3.77, 23.873], [4.036, 6.558, 18.42], [2.617, 10.461, 22.353], [9.907, 4.797, 16.79], [6.115, 1.332, 23.822], [6.115, 5.211, 22.349], [2.831, 4.186, 14.124], [8.58, 5.363, 15.229], [5.941, 6.95, 18.118], [4.243, 1.209, 19.59], [7.864, 9.348, 22.062], [6.115, 10.461, 22.352], [9.616, 9.019, 23.873], [6.116, 3.773, 23.876], [7.692, 10.279, 19.434], [4.363, 6.622, 21.863], [10.016, 7.946, 19.725], [3.312, 2.003, 15.759], [0.72, 5.6, 15.42], [7.168, 8.221, 19.211], [4.365, 4.096, 22.062], [4.364, 7.873, 23.45], [0.131, 2.923, 17.102], [6.55, 5.504, 19.908], [7.865, 2.626, 23.45], [6.965, 3.779, 18.804], [8.387, 6.714, 19.85], [4.365, 9.346, 22.063], [2.537, 5.132, 20.099], [1.794, 1.562, 17.28], [3.706, 4.486, 18.613], [9.616, 10.461, 22.35], [0.869, 9.347, 22.063], [2.615, 5.21, 22.35], [7.864, 4.097, 22.061], [5.863, 0.142, 20.16], [7.862, 3.431, 16.774], [0.334, 0.482, 18.1], [7.986, 2.006, 18.939], [8.214, 5.599, 18.008], [9.615, 1.329, 23.822], [0.864, 6.622, 21.865], [8.702, 1.164, 15.26], [2.478, 5.593, 15.138], [4.741, 0.891, 16.059], [1.955, 2.384, 14.237], [1.533, 8.776, 16.312], [9.592, 2.609, 12.945], [10.383, 3.3, 14.326], [9.495, 10.404, 20.269], [5.443, 1.201, 17.694], [7.517, 9.937, 13.669], [5.303, 7.987, 15.148], [6.476, 6.692, 16.134], [7.857, 2.991, 13.13], [5.709, 4.656, 17.401], [2.887, 4.72, 16.74], [3.185, 0.039, 17.634], [1.968, 8.158, 19.05], [2.246, 6.747, 13.559], [6.583, 1.377, 13.102], [6.261, 4.151, 12.256], [1.143, 0.809, 15.369], [5.176, 8.584, 17.356], [6.077, 4.585, 14.33], [5.931, 1.585, 14.973], [6.948, 4.94, 15.797]]}, "run_times": ["melt and quench of 2 cells with the learned potential PET-MAD, 64 runs (168 atoms): 2,163 to 6,279 s each on 4 vCPUs (AMD EPYC, Intel Xeon).", "r²SCAN relaxation, 128 runs (168 atoms): 108 to 1,215 s each on 16 vCPUs (AMD EPYC, Intel Xeon).", "HSE06 single point, 4 runs (168 atoms): 489 to 774 s each on 16 vCPUs (AMD EPYC)."]}